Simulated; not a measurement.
{"formula": "TiCrAl", "space_group": "Amm2", "property": "orbital make-up of the electronic states", "method": {"name": "r²SCAN, with Löwdin's projections of the states", "program": "our DFT code", "known_error": "In our tests on 61 crystals, our DFT code and VASP agreed within 0.05 eV on a centre and 1 point on a share nine times in ten, but another choice of orbitals often changes a share by 10 to 60% of itself, and typically moves a centre by 0.1 eV, or by 0.3 for an early metal's d and 0.7 for a metal's p."}, "notes": ["Our DFT code projects the states on free atoms' orbitals, made orthogonal by Löwdin's method, and our own script averages over energy, so counts and shares are approximate.", "A shell's centre is the mean energy of the middle 80% of its filled states, over all its element's atoms, and its marks are the means around their 10% and 90% points. Its count includes its share of the bonds, so a formally empty shell has one too.", "Energies are from the Fermi level, and states are counted down to −17 eV. A shell may have gaps between its marks, so its centre is a mean and needn't be a level. Weight in a distant band can pull a mark far out, and the centre too.", "Densities of states are of both spins, and are converged to about 5%, except beside narrow peaks and in dips. Those at the Fermi level are averaged over about 0.1 eV, so beside a steep edge they take in its tail.", "The rest of the states lies in shells that aren't named, such as most elements' outer s, or in no orbital, as between the atoms. Most metals' empty p shells aren't projected on, so their neighbours' counts and shares take in part of that weight.", "The remaining notes are on the crystal's structure and ground state.", "r²SCAN puts the magnetic metals Cr, Fe and Co too low in energy beside many of their compounds, so one that has been made can seem unstable, most of all where that element is among its competing phases.", "r²SCAN can give a metal moments that are too large, or that the real one lacks, and can choose the wrong order.", "r²SCAN's large moments on Cr made several metals' volumes over 5% too large in our tests."], "caution": "The crystal's structure or ground state is in some doubt; see the notes after the results.", "structure": {"cell": {"a": 8.331, "b": 5.126, "c": 8.763}, "sites": [["Ti", "4c", 0.1827, 0, 0], ["Ti", "4c", 0.3067, 0, 0.3417], ["Cr", "2a", 0, 0, 0.5082], ["Cr", "2b", 0.5, 0, 0.8393], ["Cr", "4d", 0, 0.2291, 0.2587], ["Al", "4c", 0.2452, 0, 0.6772], ["Al", "4e", 0.5, 0.245, 0.0835]], "relaxed_in": "r²SCAN", "starting_structure": "a calculated one from the Materials Project"}, "values": {"filled_shells": {"Ti 3d": {"electrons_per_atom": 2.8, "centre_eV": -1.28, "lower_mark_eV": -3.4, "upper_mark_eV": -0.2}, "Cr 3d": {"electrons_per_atom": 5.1, "centre_eV": -1.98, "lower_mark_eV": -3.4, "upper_mark_eV": -0.6}, "Al 3p": {"electrons_per_atom": 2.5, "centre_eV": -3.09, "lower_mark_eV": -6.5, "upper_mark_eV": -0.8}}, "states_at_the_fermi_level_per_eV_per_atom": 0.63, "mean_states_per_eV_per_atom_in_ranges_from_the_fermi_level": {"−1.5 to 0 eV": 0.94, "−0.3 to 0 eV": 0.86, "0 to 0.3 eV": 0.56, "0 to 1.5 eV": 0.82}, "shares_at_the_fermi_level_percent": {"Ti 3d": 50, "Cr 3d": 28, "Al 3p": 11, "the rest": 11}, "states_at_the_fermi_level_per_eV_per_atom_of_its_element": {"Ti 3d": 0.94, "Cr 3d": 0.53, "Al 3p": 0.21}}, "ground_state": {"method": "r²SCAN", "program": "our DFT code", "energy_above_hull_meV_per_atom": 136, "magnetic_order": "antiferromagnetic"}, "notes_on_the_results": {"notes": ["Within 1.5 eV of the Fermi level the density of states, per eV and atom and averaged over about 0.1 eV, is highest (1.10) at the lower end of that range. Within 1.5 eV of the Fermi level it is lowest (0.50) at +0.10 eV.", "The remaining notes are on the crystal's structure and ground state.", "In its magnetic order, a distortion strains the crystal by up to 0.9% and shifts atoms by up to 0.09 Å, which is averaged out in the structure that is given."]}, "run_times": {"this_property": ["Our DFT code, r²SCAN single point with density of states (24 atoms, 140 k-points, 832-point k-mesh for the density of states, spin-polarised): 5.9 min on 16 vCPUs (AMD EPYC)."]}}